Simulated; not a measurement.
{"formula": "Hf5VSb2", "space_group": "I4/mcm", "property": "optical response and colour of a metal", "method": {"name": "r²SCAN", "program": "dft", "known_error": "In our tests on 21 metals, its reflectance near 633 nm missed the measured one by 4 percentage points in the median, but by 19 to 28 in copper, TiN and AuAl₂, and in an earlier test by 38 in VN."}, "notes": ["The spectrum is that of independent particles, without local fields or spin–orbit coupling. The free electrons' damping isn't calculated, but taken as 0.1 eV. The transitions between bands are smeared by 0.1 eV, and their lifetimes, which would smooth peaks and dips, are left out.", "A reflectance is a flat surface's at normal incidence, and the colour is that of its mirror reflection in daylight. They and ε are means over polarisations. The film is free-standing and has that mean ε, and the sunlight is AM1.5G. The sphere is far smaller than the wavelength, and a value for a range is a mean over photon energy.", "The lowest plasmon is taken as the first energy at which ε₁ rises through zero with an ε₂ under 2, or under 5 if that zero is sharp. The strongest peak of energy loss can lie far higher. Over 8 eV ε₁ often grazes zero, so the plasmon can be many eV wide, and another zero could have counted. Its energy hasn't been tested against measurement."], "values": {"unscreened_plasma_energy_of_free_electrons_eV": 3.19, "least_unscreened_plasma_energy_over_polarisations_eV": 2.38, "polarisation_of_plasmon_and_onset": "along c", "lowest_plasmon_eV": 18.37, "interband_onset_eV": null, "reflectance_percent": {"450 nm": 48, "550 nm": 50, "633 nm": 54, "650 nm": 54}, "permittivity_at_633_nm": {"ε1": 2.4, "ε2": 22}, "interband_ε2": {"0.5 eV": 31, "0.75 eV": 27, "1 eV": 32, "1.25 eV": 30, "1.5 eV": 27, "2 eV": 21, "3 eV": 16, "5 eV": 9.8}, "colour_CIELAB": {"L*": 76, "a*": 2, "b*": 2, "C*": 3}, "sunlight_absorbed_by_an_opaque_piece_percent": 46, "daylight_through_a_10_nm_film_percent": 23, "width_of_hyperbolic_range_eV": 0.0, "absorption_of_a_small_sphere_in_water_um2_per_um3": {"400 to 700 nm": 13, "700 to 1350 nm": 4.6}, "mean_interband_ε2_from_800_to_2500_nm": 29}, "structure": {"cell": {"a": 11, "c": 5.558}, "sites": [["Hf", "4b", 0, 0.5, 0.25], ["Hf", "16k", 0.0737, 0.2052, 0], ["V", "4a", 0, 0, 0.25], ["Sb", "8h", 0.1625, 0.6625, 0]], "relaxed_in": "r²SCAN", "starting_structure": "a calculated one, made by putting other elements into a structure from the Materials Project or the Crystallography Open Database and relaxing it with the learned potential PET-OMat"}, "ground_state": {"method": "r²SCAN", "program": "dft", "energy_above_hull_meV_per_atom": 0, "magnetic_order": "none"}, "notes_on_the_results": {"notes": ["The free electrons' plasma energy is 3.19 eV (2.4 across c and 4.4 along c). The plasmon is given for light polarised along c, where the crystal conducts best. That polarisation's ε₁ first rises through zero at 1.04 eV, but with an ε₂ of 27 that is too damped to count as a plasmon. The lowest zero that is sharp, or has little loss, is the plasmon at 18.37 eV.", "For light polarised along c, the ε₂ of the transitions between bands is already over 1 at 0.3 eV, the lowest energy that is looked at, so no onset is given. A clear window, in which it stays under 1 just above the plasmon, is looked for only where the plasmon lies under 5 eV.", "The absorption of a small sphere of it in water has no strong, clear peak between 0.5 and 5 eV, but rises to 46 μm² per μm³ by 5 eV. The sphere's plasmon needs ε₁ near −3.5 and a small ε₂.", "From 0.53 eV to 1.03 eV, ε₁ is negative for one polarisation and positive for another, and that is the widest of several such stretches. But to count as hyperbolic it has to be larger in size than ε₂ in both, and no such range is 0.05 eV wide. Within that stretch it comes nearest at 0.67 eV, where ε is 15 + 25i across c and −24 + 40i along c."]}, "run_times": {"this_property": ["r²SCAN single point with independent-particle optics (16 atoms, 180 k-points, 90-point k-mesh for the optics, 331 bands, k·p interpolation between the k-points): 5.7 min on 4 vCPUs (Intel Xeon)."]}}